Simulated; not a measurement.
{"film": "amorphous In–Ga oxide (In:Ga = 1:1)", "defect": "an oxygen vacancy", "method": "Plane-wave PAW DFT in VASP 6.6.1, with the potentials In_d, Ga_d_GW, Zn, O and H, at 450 eV, in a periodic amorphous cell of about 72 metal atoms, made self-consistent at the one k-point (¼, ¼, ¼). Each run begins with a rough one in PBEsol, which in a charged cell gives a BRMIX warning, as it starts from neutral atoms. Every run is a single point at a structure that r²SCAN relaxed in our DFT code, in a cell that a learned potential had quenched. A defect's structure is a minimum from a search about one site. It needn't be the lowest there, nor its charge the stable one. The cell has one defect for about 100 O, and a uniform background cancels any charge. Its O are matched to the perfect film's by the least movement, which also names any vacant site, and a distance from the defect is from the nearest of that site and its H. The O K edge is the absorption of X-rays by one O's 1s electron, in the dipole approximation, as the mean of three polarisations. The cell is made self-consistent, without spin, with a whole 1s electron or half of one taken from that O and from the cell, in the meta-GGA r²SCAN or LAK. With that density held, the empty levels are found at four special k-points. A line's energy is its level, plus the cost in total energy of the whole hole in the same functional, plus one constant for each method, which puts crystalline ZnO's highest peak at 537.6 eV, the median of seven published spectra, which span 1.1 eV. Lines are Gaussians, 1 eV wide at half height, and there are no vibrations or excitations of a second electron. Everything is for 528 to 548 eV. The edge is where the cross-section first reaches 0.25 Mb, the mean energy is weighted by it, and a peak is a maximum that stands out by 3% of the highest. An initial-state shift is the depth of r²SCAN's 1s level with no hole, less the mean in the perfect cell. For that, the levels of the half of the atoms that lie furthest from the defect are aligned with the perfect cell's. The O is the hydroxyl's, or at a vacancy the one within 4 Å whose level the vacancy changes most, up or down. It's compared with the O at the same site of the perfect film. A film's spectrum would be the mean over all its O. In, Ga and Zn count as bonded to O within 2.65, 2.35 and 2.5 Å, and to H within 2.45, 2.2 and 2.25, and H to O within 1.3.", "film's_making": "The film is modelled by 8 cubic, periodic and stoichiometric cells of 180 atoms, with no surface and no hydrogen of their own. A learned potential cooled each from a melt, at 10 K/ps from 1,900 to 700 K, at no pressure. r²SCAN relaxed the cells to zero pressure, though a cube keeps a shear stress of about 1 GPa, and aged them: it put a vacancy (neutral, and +2) or a proton at each O, or a hydride beside each metal atom, relaxed, undid that and relaxed again, and kept any form that was over 0.04 eV lower with no O–O or metal–metal bond. A wider search can still find lower ones. A sputtered or ALD film isn't made so, and its structure may differ.", "known_errors": "At three sites in r²SCAN with a whole hole, a 3×3×3 mesh in place of the four k-points changed the cross-section by 1% on average, and moved the edge and peaks by at most 0.1 eV, though a faint peak can come or go. No larger cell was tried, and no second code has repeated a spectrum.", "lab_check": "Six measured peaks of crystalline β-Ga₂O₃, In₂O₃ and Mg(OH)₂ were compared with our nearest ones. On the scale that we had fixed beforehand, from the highest peaks of ZnO and MgO, r²SCAN's with a whole hole were 1.0 eV off on average, or 30% of the peaks' spacing, which misses our bar of 15%. That matched different peaks of MgO, so after seeing the spectra we set the scale here on ZnO alone. On it the miss is 0.5 eV (15%) with a whole hole in either functional, which is no fresh test. Half a hole does as well on the oxides, but gives no separate first peak in the hydroxide. The heights weren't checked, and we found no measured spectrum of a film like these or of a defect.", "series": "O K edges: oxygen vacancies in amorphous In–Ga oxide (In:Ga = 1:1)", "cell": {"name": "cell 3, site 149", "atoms_with_no_defect": "In36 Ga36 O108", "side_Å": 13.2, "film's_density_g/cm³": 6.02}, "charge": "0", "metals_about_the_vacant_site_in_the_perfect_film": "InGa3", "atoms_within_4_Å_of_the_defect_or_described_below,_by_their_numbers_in_this_cell,_xyz_in_Å": "the vacant site: 0.00 0.00 0.00; In 19: 0.60 0.70 -1.12; Ga 68: 0.88 -0.74 1.08; O 107: -1.51 1.11 -1.42; O 113: -0.56 -1.54 1.97; Ga 48: -1.96 1.78 0.18; O 143: -0.18 -0.90 -2.51; O 82: 0.61 -2.62 0.02; Ga 53: -0.55 -2.27 -1.39; O 157: -0.75 2.37 1.40; O 121: 1.27 0.64 2.49; O 103: 1.86 2.37 -0.01; Ga 69: 1.06 2.30 1.71; O 160: 2.73 -1.14 0.96; O 106: -3.03 0.37 0.91; O 120: -2.08 -2.39 -0.43; In 31: -1.92 -0.36 2.86; O 122: 1.51 1.74 -2.66; In 29: -1.82 0.31 -3.37; In 0: -1.17 -3.53 1.14", "about_this_form": ["The film doesn't go back once this defect is undone, so its changes include a lasting rearrangement."], "O": "atom 122", "is": "the most changed O within 4 Å", "neighbours_(and_how_many_O_each_metal_has)": "Ga at 1.86 Å (5 O), Ga at 1.88 Å (6 O), In at 2.07 Å (4 O)", "from_the_defect_Å": 3.52, "in_the_perfect_film": "Ga at 1.87 Å (4 O), Ga at 1.91 Å (6 O), In at 2.06 Å (6 O)", "moved_from_there_Å": 0.48, "initial-state_shift_in_r²SCAN_eV": -0.3, "of_which_the_change_from_the_perfect_film_eV": -0.25, "absorption_in_the_perfect_film": {"cross-section_in_Mb_at_every_0.5_eV_from_528_eV": {"r²SCAN, whole hole": "0.00 0.00 0.00 0.00 0.00 0.01 0.04 0.10 0.21 0.37 0.54 0.64 0.73 0.92 1.06 0.93 0.67 0.57 0.58 0.59 0.58 0.65 0.76 0.78 0.67 0.62 0.63 0.66 0.72 0.73 0.67 0.57 0.51 0.48 0.41 0.35 0.30 0.27 0.26 0.29 0.31", "r²SCAN, half a hole": "0.00 0.00 0.00 0.00 0.01 0.03 0.08 0.14 0.22 0.35 0.55 0.61 0.67 0.82 0.99 1.02 0.83 0.69 0.69 0.68 0.66 0.71 0.81 0.82 0.76 0.72 0.71 0.81 0.92 0.96 0.89 0.77 0.69 0.61 0.51 0.42 0.35 0.33 0.35 0.37 0.37", "LAK, whole hole": "0.00 0.00 0.00 0.00 0.00 0.01 0.05 0.11 0.22 0.36 0.53 0.62 0.71 0.88 1.00 0.91 0.68 0.56 0.57 0.57 0.54 0.61 0.72 0.73 0.65 0.60 0.61 0.62 0.66 0.69 0.68 0.59 0.52 0.48 0.41 0.35 0.29 0.26 0.26 0.29 0.30"}, "peaks_in_eV_(and_Mb)": {"r²SCAN, whole hole": "535.0 (1.06), 539.3 (0.79), 542.3 (0.73)", "r²SCAN, half a hole": "535.3 (1.04), 539.2 (0.83), 542.4 (0.96)", "LAK, whole hole": "535.1 (1.00), 539.3 (0.74), 542.7 (0.70)"}, "edge_eV": {"r²SCAN, whole hole": 532.14, "r²SCAN, half a hole": 532.16, "LAK, whole hole": 532.13}, "mean_energy_eV": {"r²SCAN, whole hole": 539.07, "r²SCAN, half a hole": 539.43, "LAK, whole hole": 539.08}}, "absorption_with_the_defect": {"cross-section_in_Mb_at_every_0.5_eV_from_528_eV": {"r²SCAN, whole hole": "0.00 0.00 0.00 0.00 0.00 0.01 0.03 0.07 0.16 0.30 0.49 0.74 0.92 0.84 0.88 0.87 0.69 0.69 0.66 0.54 0.51 0.62 0.73 0.74 0.69 0.62 0.64 0.70 0.70 0.64 0.57 0.52 0.46 0.40 0.34 0.32 0.33 0.36 0.42 0.45 0.43", "r²SCAN, half a hole": "0.00 0.00 0.00 0.00 0.01 0.03 0.06 0.12 0.20 0.31 0.43 0.66 0.83 0.81 0.89 0.91 0.85 0.84 0.72 0.59 0.60 0.69 0.79 0.84 0.79 0.72 0.74 0.81 0.86 0.85 0.76 0.66 0.58 0.48 0.41 0.38 0.38 0.44 0.51 0.52 0.51", "LAK, whole hole": "0.00 0.00 0.00 0.00 0.00 0.01 0.03 0.07 0.16 0.30 0.49 0.74 0.89 0.79 0.84 0.85 0.68 0.68 0.64 0.52 0.49 0.59 0.70 0.71 0.65 0.59 0.59 0.65 0.66 0.63 0.57 0.52 0.46 0.39 0.33 0.32 0.32 0.36 0.42 0.44 0.42"}, "peaks_in_eV_(and_Mb)": {"r²SCAN, whole hole": "534.0 (0.92), 535.2 (0.91), 539.2 (0.75), 541.7 (0.71)", "r²SCAN, half a hole": "534.1 (0.84), 535.3 (0.93), 539.5 (0.84), 542.1 (0.87)", "LAK, whole hole": "533.9 (0.90), 535.3 (0.88), 539.2 (0.72), 541.9 (0.66)"}, "edge_eV": {"r²SCAN, whole hole": 532.35, "r²SCAN, half a hole": 532.26, "LAK, whole hole": 532.33}, "mean_energy_eV": {"r²SCAN, whole hole": 539.24, "r²SCAN, half a hole": 539.52, "LAK, whole hole": 539.23}}, "change_from_the_perfect_film_eV": {"edge": {"r²SCAN, whole hole": 0.21, "r²SCAN, half a hole": 0.1, "LAK, whole hole": 0.2}, "mean energy": {"r²SCAN, whole hole": 0.16, "r²SCAN, half a hole": 0.08, "LAK, whole hole": 0.15}}, "run_times": ["r²SCAN ground state, with core levels and field gradients, in VASP, 2 runs (179 to 180 atoms): 501 to 914 s each on 16 vCPUs (AMD EPYC, Intel Xeon).", "r²SCAN single point with a core hole, and its absorption at that density, in VASP, 2 runs (179 to 180 atoms): 1,836 to 2,358 s each on 16 vCPUs (AMD EPYC).", "r²SCAN single point with half a core hole, and its absorption at that density, in VASP, 2 runs (179 to 180 atoms): 2,161 to 2,457 s each on 16 vCPUs (Intel Xeon).", "LAK single point with a core hole, and its absorption at that density, in VASP, 2 runs (179 to 180 atoms): 2,657 to 3,386 s each on 16 vCPUs (Intel Xeon).", "LAK ground state, with core levels and field gradients, in VASP, 2 runs (179 to 180 atoms): 693 to 827 s each on 16 vCPUs (Intel Xeon)."]}